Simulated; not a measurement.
{"formula": "Rb2ScSi4O10F", "space_group": "P2_1/m", "property": "refractive index and optical absorption", "method": {"name": "r²SCAN by independent particles, moved to HSE06's gap, without excitons, local fields, phonons or spin–orbit coupling", "program": "dft", "known_error": "In our tests on 54 crystals with direct gaps over 1.2 eV, it missed the refractive index measured below the gap by 3% on average, while Abbe numbers were about a quarter too high, and absorption near the edge was often only half the measured."}, "notes": ["The onsets share the error of HSE06's gap. In our tests on 19 crystals other than halides to which it gave over 6 eV, HSE06 missed the measured gap, mostly an edge of absorption, by 0.65 eV on average, and was usually too narrow.", "The remaining notes are on the crystal's structure and ground state.", "The gap in r²SCAN is typically 20 to 30% too narrow, by our tests."], "structure": {"cell": {"a": 11.519, "b": 8.404, "c": 11.715, "beta": 111.16}, "sites": [["Rb", "2e", 0.0114, 0.25, 0.0296], ["Rb", "2e", 0.4439, 0.25, 0.0529], ["Rb", "2e", 0.5299, 0.25, 0.4662], ["Rb", "2e", 0.9201, 0.25, 0.4186], ["Sc", "4f", 0.2941, 0.5036, 0.2093], ["Si", "4f", 0.0196, 0.5666, 0.2527], ["Si", "4f", 0.2276, 0.0624, 0.4621], ["Si", "4f", 0.2451, 0.5631, 0.891], ["Si", "4f", 0.3898, 0.0604, 0.7284], ["O", "2e", 0.0293, 0.25, 0.758], ["O", "2e", 0.1923, 0.25, 0.4644], ["O", "2e", 0.4015, 0.25, 0.712], ["O", "2e", 0.719, 0.25, 0.1151], ["O", "4f", 0.0922, 0.5276, 0.399], ["O", "4f", 0.1039, 0.5299, 0.1752], ["O", "4f", 0.1045, 0.5457, 0.7887], ["O", "4f", 0.2552, 0.5047, 0.0222], ["O", "4f", 0.2786, 0.5038, 0.6035], ["O", "4f", 0.3212, 0.025, 0.3948], ["O", "4f", 0.3423, 0.0331, 0.843], ["O", "4f", 0.4831, 0.0286, 0.2504], ["F", "2e", 0.2747, 0.25, 0.1925], ["F", "2e", 0.6855, 0.25, 0.7726]], "relaxed_in": "r²SCAN", "starting_structure": "a measured one from the Crystallography Open Database"}, "values": {"refractive_index_at_long_wavelengths": 1.57, "electronic_permittivity": 2.45, "refractive_index_at_589_nm": 1.58, "refractive_index_at_589_nm_by_polarisation": {"along b": 1.56, "at 53° from a": 1.58, "at 32° from c": 1.59}, "birefringence_at_long_wavelengths": 0.031, "birefringence_at_589_nm": 0.034, "abbe_number": 70, "onset_of_direct_absorption_at_1_per_μm_eV": 7.28, "onset_above_band_gap_eV": 0.41, "onset_of_direct_absorption_at_10_per_μm_eV": 7.55, "direct_absorption_at_589_nm_per_μm": 0, "efficiency_of_an_ideal_solar_cell_0.5_μm_thick_by_direct_absorption_percent": 0.0}, "ground_state": {"method": "r²SCAN", "program": "dft", "energy_above_hull_meV_per_atom": 0, "magnetic_order": "none"}, "notes_on_the_results": {"notes": ["Every transition is moved up by 1.12 eV, which makes the least direct gap 6.89 eV, as in HSE06. The band gap in HSE06 is 6.86 eV, and without phonons nothing is absorbed between the two.", "The transition across r²SCAN's least direct gap, at Γ, is weak: its Kane energy 2|p|²/m is 0.05 eV, as a mean over polarisations. The first transition at that point whose mean Kane energy is 1 eV or more lies 0.78 eV higher.", "Direct absorption that is under 1 per μm, but can still matter in a thick piece, begins at the least direct gap of 6.89 eV.", "Some polarisation reaches 1 per μm at 7.21 eV, and at 7.31 eV all of them do, a spread of 0.10 eV. The first polarisation lies at 51° from c and the last along b, 90° apart.", "Up to 14 eV, the mean ε₂, smoothed by 0.1 eV, has peaks of 1.7 at 8.0 eV and 2.4 at 11.2 eV."]}, "run_times": {"this_property": ["HSE06 single point with band energies (72 atoms, 9 k-points, bands at 7 k-points): 37 s on 32 vCPUs (AMD EPYC).", "r²SCAN single point with independent-particle optics (72 atoms, 24 k-points, 12-point k-mesh for the optics, 481 bands, k·p interpolation between the k-points): 2.0 min on 16 vCPUs (Intel Xeon).", "r²SCAN single point with independent-particle optics (72 atoms, 24 k-points, 1 k-point for the optics, 170 empty bands): 64 s on 16 vCPUs (Intel Xeon).", "Together these used 69 vCPU-minutes."]}}